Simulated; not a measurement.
{"formula": "CaGd2Po4", "space_group": "P2/m", "property": "electric field gradients and quadrupole couplings", "method": {"name": "r²SCAN+rVV10", "program": "dft", "known_error": "In our tests on 74 crystals, none a known magnet or with a U, 83 quadrupole couplings lay typically 10% from the measured ones, but small ones can be far off, and in four salts with nearly degenerate d orbitals Fe's Mössbauer splittings were mostly 1.6 to 3 times too large."}, "notes": ["The gradients are for atoms at rest. Vzz is the tensor's principal value of largest size. A coupling is the size of eQVzz/h, for the isotope's tabulated quadrupole moment Q (Stone, IAEA, INDC(NDS)-0833, 2021). A site's number counts its element's sites in the structure's order.", "Spin–orbit coupling is left out, which can move the gradients at and beside Gd and Po. In our tests it moved some heavy elements' by next to nothing, and Bi's in Bi₂Se₃ by over half.", "The gradient at Gd1 and Gd2 is less sure than the known error says: in our tests on three metals, Gd's was 0.4 to 1.6 times the measured one.", "We haven't compared a gradient at Po1 and Po2 with measurement, so the known error doesn't cover it.", "The gradients are those of the magnetic state, whose order, uneven filling of the orbitals or slight distortion can give a site a gradient or an asymmetry that the structure's symmetry forbids. Where it makes a site's atoms differ, the largest is given. An NQR line leaves out the hyperfine field of that order, which would split it.", "The remaining notes are on the crystal's structure and ground state.", "Nearly all the compounds of Po from which the hull is built are copies of like elements' compounds, so a missing competing phase is likelier than usual.", "The ground state's band edges weren't searched for again with spin–orbit coupling, so its gap with that may be too wide. The ground state's two gaps alone don't show whether spin–orbit coupling has inverted the bands.", "Without spin–orbit coupling, the gap in r²SCAN+rVV10 of a compound of Pb, Bi or Po can be far wider than the real one, as it is in PbTe and Bi₂Te₃.", "With spin–orbit coupling a gap in r²SCAN+rVV10 is usually too narrow, unless the bands are inverted, so it needn't be nearer the real one than the gap without.", "r²SCAN+rVV10 can choose the wrong magnetic order, or give one to a crystal that really has none."], "values": {"sites": {"Ca": {"Vzz_1e21_V_per_m2": -0.94, "asymmetry": 0.11, "Vzz_axis": "towards a neighbouring Po", "isotope": "43Ca", "quadrupole_coupling_size_MHz": 0.923, "highest_NQR_line_MHz": 0.198}, "Gd1": {"Vzz_1e21_V_per_m2": 3.99, "asymmetry": 0.2, "isotope": "155Gd", "quadrupole_coupling_size_MHz": 123, "highest_NQR_line_MHz": 61.7}, "Gd2": {"Vzz_1e21_V_per_m2": -6.22, "asymmetry": 0.04, "isotope": "155Gd", "quadrupole_coupling_size_MHz": 191, "highest_NQR_line_MHz": 95.6}, "Po1": {"Vzz_1e21_V_per_m2": 3.82, "asymmetry": 0.26}, "Po2": {"Vzz_1e21_V_per_m2": -8.6, "asymmetry": 0.24}}}, "structure": {"cell": {"a": 7.718, "b": 4.505, "c": 7.826, "beta": 108.17}, "sites": [["Ca", "1a", 0, 0, 0], ["Gd", "1f", 0, 0.5, 0.5], ["Gd", "1g", 0.5, 0, 0.5], ["Po", "2m", 0.2516, 0, 0.7472], ["Po", "2n", 0.2612, 0.5, 0.2469]], "relaxed_in": "r²SCAN+rVV10", "starting_structure": "a guess, made by putting other elements into another crystal's structure, with its cell estimated from like compounds, by learned potentials and a fit to DFT's volumes"}, "ground_state": {"method": "r²SCAN+rVV10", "program": "dft", "energy_above_hull_meV_per_atom": 15, "magnetic_order": "antiferromagnetic"}, "run_times": {"this_property": ["r²SCAN+rVV10 single point with electric field gradients (14 atoms, 80 k-points, spin-polarised): 3.1 min on 16 vCPUs (Intel Xeon)."]}}